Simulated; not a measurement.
{"formula": "K2NpSnO6", "space_group": "Fm-3m", "property": "refractive index and optical absorption", "method": {"name": "r²SCAN by independent particles, moved to HSE06's gap, without excitons, local fields, phonons or spin–orbit coupling", "program": "dft", "known_error": "We have no test on magnets, and in our tests on 54 other crystals with direct gaps over 1.2 eV, it missed the refractive index measured below the gap by 3% on average."}, "notes": ["In a magnet one shift for all transitions is crude, and those within an ion's own shell, which colour many such crystals, are missing. Its magnetic order, with its orbitals, has less symmetry than the given structure, and so adds to any difference between polarisations. Domains, or warmth, would average that part out. With Np, spin–orbit coupling could lower the edge by anything from almost nothing to about 1.2 eV, and no value from this spectrum is corrected for that. If p, d or f levels of Np form a band edge, spin–orbit coupling mixes them, which can brighten a weak or forbidden transition, though not one that parity forbids. r²SCAN misplaces the f levels of Np, so the transitions from or to them are unreliable.", "Spin–orbit coupling, which is left out, splits a partly filled f shell, and may change the gap and this spectrum markedly.", "The onsets share the error of HSE06's gap. We have no test on such magnets, and in our tests on four magnetic dioxides of actinides HSE06 missed the measured gap by 0.3 eV on average.", "The remaining notes are on the crystal's structure and ground state.", "A partly filled 5f shell has several states in r²SCAN, and a calculation can end in one that is up to 0.1 eV per atom above the lowest, with another gap and another ranking of the magnetic orders.", "The ground state's moments on neptunium are the spins alone, without the orbital moments that spin–orbit coupling brings. The real moments on neptunium, and their order, may be quite different, or they may vanish.", "r²SCAN puts the filled 5f levels of neptunium too high and the empty ones too low, so the real gap may be much wider than r²SCAN's, as it was by 1.5 to 2 eV in our tests of three dioxides.", "With spin–orbit coupling a gap in r²SCAN is usually too narrow, so it needn't be nearer the real one than the gap without.", "r²SCAN can choose the wrong magnetic order, or give one to a crystal that really has none."], "caution": "Some of these results are doubtful; see the notes after them.", "structure": {"cell": {"a": 8.264}, "sites": [["K", "8c", 0.25, 0.25, 0.25], ["Np", "4a", 0, 0, 0], ["Sn", "4b", 0.5, 0.5, 0.5], ["O", "24e", 0.2496, 0, 0]], "relaxed_in": "r²SCAN", "starting_structure": "a calculated one from the Alexandria database"}, "values": {"refractive_index_at_long_wavelengths": 2.05, "electronic_permittivity": 4.2, "refractive_index_at_589_nm": 2.12, "abbe_number": 20, "onset_of_direct_absorption_at_1_per_μm_eV": 4.06, "onset_above_band_gap_eV": 0.77, "onset_of_direct_absorption_at_10_per_μm_eV": 4.15, "direct_absorption_at_589_nm_per_μm": 0, "efficiency_of_an_ideal_solar_cell_0.5_μm_thick_by_direct_absorption_percent": 0.0}, "ground_state": {"method": "r²SCAN", "program": "dft", "energy_above_hull_meV_per_atom": 16, "magnetic_order": "antiferromagnetic"}, "notes_on_the_results": {"notes": ["Every transition is moved up by 1.45 eV, which makes the least direct gap 3.41 eV, as in HSE06. The band gap in HSE06 is 3.30 eV, and without phonons nothing is absorbed between the two.", "The transition across r²SCAN's least direct gap is forbidden or nearly so: its Kane energy 2|p|²/m is under 0.01 eV. The first transition at that point whose mean Kane energy is 1 eV or more lies 2.81 eV higher.", "Direct absorption that is under 1 per μm, but can still matter in a thick piece, begins at the least direct gap of 3.41 eV.", "The polarisations' onsets lie close together: their spread, from where one reaches 1 per μm to where all do, is 0.06 eV.", "Up to 10 eV, the mean ε₂, smoothed by 0.1 eV, has peaks of 4.5 at 4.3 eV, 7.3 at 6.4 eV and 3.2 at 8.2 eV.", "The order of its spins splits polarisations that the given structure makes alike, so the spread of the onsets is unsure, and the birefringence may owe something to that order."]}, "run_times": {"this_property": ["HSE06 single point, 2 runs (20 atoms, 32 k-points, spin-polarised): 2.0 to 2.2 min each on 16 vCPUs (Intel Xeon).", "PBEsol+U single point, 2 runs (20 atoms, 8 k-points, spin-polarised): 14 to 16 s each on 4 vCPUs (Intel Xeon).", "PBEsol+U search for the lowest filling of the orbitals (20 atoms, 8 k-points, spin-polarised, light settings): 9 s on 4 vCPUs (Intel Xeon).", "r²SCAN single point with independent-particle optics, 2 runs (20 atoms, 216 k-points, spin-polarised): 46 s (1 k-point for the optics, 53 empty bands) and 8.7 min (85 empty bands, k·p interpolation between the k-points) on 16 vCPUs (Intel Xeon).", "Together these used 3.7 vCPU-hours."]}}